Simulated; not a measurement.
{"formula": "CaLaCrVO6", "space_group": "Pc", "property": "electronic permittivity and Born charges", "method": {"name": "HSE06 perturbation theory, with the ions held, on the structure from r²SCAN+U (U = 1 eV on Cr and 1 eV on V), in its magnetic order", "program": "dft", "known_error": "In our tests of HSE06 on 15 magnetic insulators, beside four in which it gave no value or didn't finish, the electronic permittivity was typically 6% from the measured one, and no crystal's mean error was much over 10%, except in two compounds of Eu, whose values were 20 and 51% too high."}, "notes": ["The indices and the reflectance, at normal incidence, hold well below the gap and above the vibrations, and the polarisability is by Clausius and Mossotti's relation. A single permittivity is a mean over directions, and the single index and the reflectance follow from the mean electronic permittivity. The principal indices are listed lowest first, and the birefringence is their spread.", "Tensors have x along a and y in the plane of a and b, and a Born tensor is that of the atom at its site's listed position, with a row for each direction of the field. An element's sites are numbered in the structure's order.", "The structure's stability wasn't tested in HSE06.", "The remaining notes are on the crystal's structure and ground state.", "In our tests on oxides, the gap in r²SCAN with a U missed measured ones by 0.5 eV on average, and was about as often too wide as too narrow.", "r²SCAN+U can choose the wrong magnetic order, or give one to a crystal that really has none."], "caution": "Some of these results are doubtful; see the notes after them.", "structure": {"cell": {"a": 5.395, "b": 5.42, "c": 9.405, "beta": 124.64}, "sites": [["Ca", "2a", 0, 0.2127, 0], ["La", "2a", 0.4889, 0.2733, 0.4976], ["Cr", "2a", 0.7423, 0.2515, 0.2482], ["V", "2a", 0.2444, 0.2508, 0.7501], ["O", "2a", 0.0008, 0.4578, 0.7841], ["O", "2a", 0.0584, 0.0314, 0.2838], ["O", "2a", 0.4154, 0.4656, 0.2091], ["O", "2a", 0.4851, 0.0351, 0.72], ["O", "2a", 0.5637, 0.2613, 0.9982], ["O", "2a", 0.9312, 0.2325, 0.5005]], "relaxed_in": "r²SCAN+U (U = 1 eV on Cr and 1 eV on V)", "starting_structure": "a calculated one from the Materials Project"}, "values": {"electronic_permittivity": 5.25, "refractive_index": 2.29, "principal_refractive_indices": [2.257, 2.293, 2.325], "birefringence": 0.068, "reflectance_below_the_gap": 0.154, "electronic_polarisability_Å3_per_formula_unit": 15.8, "electronic_permittivity_tensor": [[5.4, 0, -0.03], [0, 5.26, 0], [-0.03, 0, 5.1]], "born_charges_e": [{"site": "Ca", "mean": 2.48, "tensor": [[2.55, 0.21, -0.06], [0, 2.46, 0.01], [0.03, -0.03, 2.44]]}, {"site": "La", "mean": 4.26, "tensor": [[4.45, 0.36, -0.05], [0.1, 4.17, 0.06], [0.06, 0, 4.16]]}, {"site": "Cr", "mean": 3.8, "tensor": [[3.89, 0.13, 0.26], [-0.11, 3.69, -0.13], [-0.18, -0.17, 3.81]]}, {"site": "V", "mean": 5.88, "tensor": [[6.32, -0.44, -0.46], [-0.81, 5.97, 0.18], [0.1, 0.12, 5.36]]}, {"site": "O1", "mean": -2.79, "tensor": [[-3.42, 1.24, 0], [1.4, -3.04, -0.3], [-0.11, -0.16, -1.91]]}, {"site": "O2", "mean": -2.74, "tensor": [[-3.01, 1.04, -0.14], [1.06, -3.29, -0.39], [-0.14, -0.36, -1.91]]}, {"site": "O3", "mean": -2.65, "tensor": [[-2.98, 1.06, 0.33], [1.05, -3.14, 0.04], [0.32, 0.09, -1.84]]}, {"site": "O4", "mean": -2.87, "tensor": [[-3.53, 1.25, 0.42], [1.39, -3.11, 0.03], [0.33, 0.15, -1.97]]}, {"site": "O5", "mean": -2.65, "tensor": [[-1.74, 0.1, -0.11], [0.13, -2.13, -0.08], [-0.18, -0.04, -4.09]]}, {"site": "O6", "mean": -2.72, "tensor": [[-2.52, 0.1, -0.19], [0.15, -1.59, -0.06], [-0.23, -0.04, -4.05]]}]}, "ground_state": {"method": "r²SCAN+U", "program": "dft", "energy_above_hull_meV_per_atom": 11, "magnetic_order": "antiferromagnetic"}, "notes_on_the_results": {"notes": ["Where the gap without exact exchange is narrow or closed, as it is here, HSE06's electronic permittivity can be far off."]}, "run_times": {"this_property": ["HSE06 single point (40 atoms, 16 k-points, spin-polarised): 25 min on 16 vCPUs (AMD EPYC).", "HSE06 DFPT permittivity and Born charges with their ground state (40 atoms, 16 k-points, spin-polarised): 2.2 h on 32 vCPUs (AMD EPYC).", "Together these used 77 vCPU-hours."]}}